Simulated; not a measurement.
{"formula": "SrMg2Pt4Ge4", "space_group": "I-42m", "property": "plasma frequency and Fermi velocity", "method": {"name": "r²SCAN", "program": "The DFT code and BoltzTraP2 26.3.1", "known_error": "In our tests on 28 metals, its plasma frequencies missed the measured ones by 13% in the median and were mostly too high, most of all in the magnets Fe and FeSn, at 1.7 and 2.6 times the measured."}, "notes": ["BoltzTraP2 interpolated the bands from 102 irreducible k-points. The sums over the Fermi surface are at 300 K, without spin–orbit coupling. The plasma frequency is Drude's, unscreened. All electrons are taken to have one mean free path λ, which isn't calculated. Correlations that make electrons heavier are left out."], "values": {"plasma_frequency_eV": 3.15, "rms_fermi_velocity_1e5_m_per_s": 4.75, "resistivity_times_mean_free_path_1e-16_ohm_m2": 25.1, "lowest_plasma_frequency_eV": 2.94, "highest_plasma_frequency_eV": 3.53, "resistivity_times_mean_free_path_along_best_axis_1e-16_ohm_m2": 21.0, "resistivity_times_mean_free_path_along_worst_axis_1e-16_ohm_m2": 27.9}, "structure": {"cell": {"a": 7.037, "c": 8.696}, "sites": [["Sr", "2a", 0, 0, 0], ["Mg", "4c", 0, 0.5, 0], ["Pt", "8i", 0.1727, 0.1727, 0.4002], ["Ge", "8i", 0.1788, 0.1788, 0.686]], "relaxed_in": "r²SCAN", "starting_structure": "a calculated one, made by putting other elements into a structure from the Materials Project or the Crystallography Open Database and relaxing it with the learned potential PET-OMat"}, "ground_state": {"method": "r²SCAN", "program": "dft", "energy_above_hull_meV_per_atom": 36, "magnetic_order": "none"}, "notes_on_the_results": {"notes": ["The plasma frequency is 2.94 eV in the ab plane and 3.53 along c, with a root mean square of 3.15. On their own k-mesh, these sums have 0.33 states per eV and atom at the Fermi level.", "The resistivity times λ is 27.9 × 10⁻¹⁶ Ω m² in the ab plane and 21.0 along c, with a harmonic mean of 25.1."]}, "run_times": {"this_property": ["r²SCAN single point with band energies (11 atoms, 192 k-points, bands at 40 k-points): 27 s on 4 vCPUs (AMD EPYC).", "r²SCAN single point with band energies, 2 runs (11 atoms, 192 k-points): 16 s (bands at 102 k-points) and 35 s (bands at 320 k-points) on 16 vCPUs (AMD EPYC).", "BoltzTraP2, band interpolation and Boltzmann transport, 2 runs (11 atoms): 4 s (5 bands, 102 irreducible k-points) and 5 s (4 bands, 40 irreducible k-points) on 4 vCPUs.", "Together these used 16 vCPU-minutes."]}}